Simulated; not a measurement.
{"formula": "SmMnSbO", "space_group": "P4/nmm", "property": "band gap", "method": {"name": "HSE06, without phonons or spin–orbit coupling, but for the values that name the coupling", "program": "our DFT code", "known_error": "In our tests on eight chalcogenides of divalent manganese, HSE06 missed the measured gap by 0.3 eV on average, and was about 1 eV too narrow in the one oxide."}, "notes": ["Real 4f levels can lie within the gap, and absorb light below it.", "HSE06 can hold up moments and open a false gap in a compound that is really a metal, as many with one d electron or a mixed valence are.", "That is with the moments along c, and is only an estimate, since a magnet's band edges may be other states in the two methods.", "The remaining notes are on the crystal's structure and ground state.", "Sm is calculated as trivalent, with its 4f electrons held in the core, so their moment and levels are left out. Its PAW file is pslibrary's, regenerated with an added f projector that was set by agreement with VASP.", "Sm's empty 4f level may really lie below the conduction band, and narrow the gap.", "The ground state's values with spin–orbit coupling are our DFT code's without it, plus the changes that VASP finds in r²SCAN, since our DFT code can't add it with our PAW files that hold 4f electrons in the core.", "r²SCAN can choose the wrong magnetic order, or give one to a crystal that really has none."], "structure": {"origin_choice": 2, "cell": {"a": 4.135, "c": 9.51}, "sites": [["Sm", "2c", 0.25, 0.25, 0.3866], ["Mn", "2a", 0.75, 0.25, 0], ["Sb", "2c", 0.25, 0.25, 0.8154], ["O", "2b", 0.75, 0.25, 0.5]], "relaxed_in": "r²SCAN", "starting_structure": "a calculated one from the Materials Project"}, "values": {"band_gap_eV": 1.01, "gap_type": "indirect", "valence_top_at": "Γ", "conduction_bottom_at": "M", "least_direct_gap_eV": 1.45, "least_direct_gap_at": "Γ", "band_gap_with_spin_orbit_eV": 0.92}, "ground_state": {"method": "r²SCAN", "program": "our DFT code", "energy_above_hull_meV_per_atom": 0, "band_gap_eV": 0.55, "band_gap_with_spin_orbit_eV": 0.46, "magnetic_order_without_4f_moments": "antiferromagnetic"}, "notes_on_the_results": {"notes": ["The gap with spin–orbit coupling is HSE06's, less the 0.09 eV that the coupling takes from the gap in VASP's r²SCAN on this structure."]}, "run_times": {"this_property": ["Our DFT code, HSE06 single point with band energies (8 atoms, 75 k-points, bands at 7 k-points, spin-polarised): 3.5 min on 16 vCPUs (AMD EPYC).", "Our DFT code, PBEsol+U single point (8 atoms, 16 k-points, spin-polarised): 8 s on 4 vCPUs (AMD EPYC).", "Our DFT code, HSE06 single point (8 atoms, 75 k-points, spin-polarised): 54 s on 16 vCPUs (AMD EPYC).", "Together these used 71 vCPU-minutes."]}}